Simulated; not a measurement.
{"formula": "NH4F·NH3", "space_group": "Pca2_1", "property": "Bader charges", "method": {"name": "r²SCAN+rVV10, with Bader's analysis of the density", "program": "our DFT code", "known_error": "In our tests on over 100 crystals, our DFT code's and VASP's mean charges of an element differed by 0.01 e in the median, and by about 0.3 e at most, in perchlorates, where our DFT code's match a calculation with all the electrons."}, "notes": ["Sites are numbered by element in the order of the structure's list, and are given only where an element's atoms differ by 0.05 e or more.", "A Bader charge is not an oxidation state: in a salt it's usually smaller, and in an alloy it also counts how the atoms share the space.", "Our own script averages the atoms' charges, and gives any maximum of the density on a bond between two like atoms of a non-metal or metalloid to those atoms.", "The remaining notes are on the crystal's structure and ground state.", "In a crystal of molecules, the gap in r²SCAN+rVV10 was typically 35 to 45% narrower than by G₀W₀ in our tests."], "values": {"mean_charges_e": {"N": -1.25, "H": 0.48, "F": -0.82}, "charges_of_unlike_sites_e": {"N1": -1.28, "N2": -1.22, "H1": 0.52, "H2": 0.42, "H3": 0.42, "H4": 0.51, "H5": 0.51, "H6": 0.42, "H7": 0.51}, "mean_basin_volumes_Å3": {"N": 19.3, "H": 2.9, "F": 16.5}}, "structure": {"cell": {"a": 8.044, "b": 5.58, "c": 7.344}, "sites": [["N", "4a", 0.1654, 0.0554, 0], ["N", "4a", 0.1627, 0.4677, 0.381], ["H", "4a", 0.0612, 0.1011, 0.076], ["H", "4a", 0.0596, 0.4112, 0.3126], ["H", "4a", 0.1259, 0.5723, 0.4874], ["H", "4a", 0.1318, 0.9568, 0.8858], ["H", "4a", 0.2269, 0.2143, 0.9565], ["H", "4a", 0.2317, 0.5733, 0.2966], ["H", "4a", 0.2477, 0.9552, 0.078], ["F", "4a", 0.1051, 0.8029, 0.6915]], "relaxed_in": "r²SCAN+rVV10", "starting_structure": "a calculated one from the Materials Project"}, "ground_state": {"method": "r²SCAN+rVV10", "program": "our DFT code", "energy_above_hull_meV_per_atom": 0, "magnetic_order": "none"}, "notes_on_the_results": {"notes": ["The basins leave out 8% of the cell, where the density is under 0.001 electrons per bohr³."]}, "run_times": {"this_property": ["Our DFT code, r²SCAN+rVV10 single point with Bader charges (40 atoms, 120 k-points): 15 s on 16 vCPUs (AMD EPYC)."]}}